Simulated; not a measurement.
{"material": "amorphous Zr₆₀Si₂₇Sr₁₃ oxide", "nominal_atomic_percent": {"O": 65.16, "Si": 9.41, "Sr": 4.53, "Zr": 20.91}, "how_its_cells_were_made": "The learned potential PET-MAD-S 1.6 cooled 6 melts of about 100 atoms (starting temperature 3900 to 4300 K) at 86 to 96 K/ps, with its pressure corrected to DFT's, to 45% of their starting temperature, and then to 300 K in a few ps. VASP, in r²SCAN+rVV10 without spin, then relaxed each glass's atoms and volume at 0 K. Springs kept the hot anions from pairing. So fast a quench leaves more disorder than a real glass has, and the composition may really crystallise or unmix.", "cell": "Number 3 of 6. One cell's values scatter about the glass's.", "atoms_in_the_cell": {"O": 65, "Si": 9, "Sr": 5, "Zr": 21}, "structure": {"method": "A learned potential's quench, last relaxed in r²SCAN+rVV10 by our DFT code.", "cubic_cell_side_angstrom": 10.959, "positions_angstrom": {"O": [[3.99, 8.03, 5.26], [6.9, 5.22, 0.42], [3.13, 3.61, 8.42], [9.07, 2.71, 8.62], [1.4, 1.38, 5.19], [0.19, 1.09, 7.89], [9.44, 7.46, 5.33], [10.88, 5.26, 4.71], [7.86, 5.24, 8.57], [0.44, 6.04, 9.51], [4.95, 0.77, 3.84], [3.36, 1.48, 1.55], [5.4, 6.14, 9.08], [6.51, 3.56, 5.27], [9.32, 0.83, 10.9], [0.33, 8.97, 2.8], [10.76, 6.16, 1.92], [7.14, 9.85, 4.39], [10.34, 8.6, 9.04], [2.86, 10.33, 3.93], [4.56, 4.95, 6.62], [1.24, 2.83, 0.35], [6.83, 10.62, 10.59], [3.97, 8.82, 8.0], [0.85, 7.98, 0.09], [9.62, 10.78, 5.14], [9.57, 2.69, 5.46], [8.91, 10.65, 8.08], [4.24, 4.1, 10.88], [10.47, 5.67, 7.24], [5.28, 9.36, 2.23], [1.32, 8.62, 5.36], [2.29, 5.42, 1.34], [4.12, 2.22, 6.56], [9.94, 3.4, 2.92], [6.85, 3.28, 2.2], [6.27, 6.94, 6.68], [8.46, 5.08, 5.65], [3.93, 3.18, 3.93], [7.28, 1.1, 6.63], [1.55, 3.73, 6.33], [2.73, 10.88, 7.13], [0.77, 0.6, 2.81], [0.69, 0.06, 10.8], [8.81, 10.71, 2.6], [5.15, 1.52, 10.62], [5.15, 10.43, 6.09], [2.97, 6.3, 9.08], [5.63, 7.58, 0.24], [9.85, 3.74, 10.92], [1.6, 3.46, 3.04], [0.57, 3.59, 8.76], [2.4, 6.55, 6.55], [7.61, 1.47, 4.04], [2.32, 1.34, 9.31], [4.3, 9.91, 10.77], [2.37, 6.61, 3.82], [5.93, 3.41, 8.04], [5.03, 5.4, 2.24], [5.09, 0.11, 8.51], [9.39, 9.02, 0.62], [7.63, 5.49, 3.04], [9.23, 6.54, 10.39], [7.47, 8.46, 9.08], [3.33, 7.82, 1.11]], "Si": [[10.61, 7.41, 10.08], [2.44, 7.48, 5.21], [8.33, 10.94, 4.11], [4.66, 8.72, 0.89], [4.43, 3.55, 7.46], [6.57, 4.87, 1.96], [4.2, 10.3, 7.39], [9.86, 5.98, 5.74], [5.35, 0.02, 10.08]], "Sr": [[8.93, 7.67, 2.87], [6.44, 0.85, 1.88], [7.95, 8.9, 6.64], [1.66, 9.68, 9.12], [7.09, 3.01, 10.15]], "Zr": [[2.88, 1.47, 3.39], [4.03, 6.01, 10.79], [9.77, 4.72, 9.13], [4.37, 6.94, 7.46], [0.19, 4.19, 1.51], [3.18, 2.41, 10.75], [0.38, 3.28, 4.72], [5.85, 1.66, 5.47], [8.68, 9.91, 9.88], [1.58, 5.16, 7.95], [7.16, 6.74, 9.93], [1.99, 1.88, 7.33], [9.2, 1.39, 7.09], [6.77, 5.01, 6.82], [10.53, 10.57, 1.4], [10.93, 1.84, 9.95], [3.29, 4.81, 3.09], [8.17, 3.6, 3.98], [1.37, 7.37, 1.92], [0.77, 10.34, 4.45], [4.77, 9.69, 4.21]]}}, "density": {"method": "The volume that VASP's r²SCAN+rVV10 gave after the learned potential's quench.", "known_error": "It was 4% from the measured density (root mean square) in 45 oxide glasses and dense films.", "g_per_cm3": 4.6}, "thermal_conductivity": {"method": "Calculated by the harmonic theory of Allen and Feldman, in r²SCAN+rVV10 without spin, by our plane-wave PAW DFT code. That relaxed the cell's atoms again at its volume, to 0.003 eV/Å, and found its force constants by perturbation theory, at 500 eV and Γ. They were interpolated to 4×4×4 wavevectors, with the long-ranged forces of the Born charges. A mode's diffusivity sums its couplings to the others by the heat flux, and we gave that sum's delta function a Gaussian's standard deviation of 1.2 meV, which is four spacings of the lower half of the modes. The modes have Bose–Einstein statistics, and the structure is frozen at every temperature. Anharmonicity, the long free paths of sound waves, any electrons' heat and a film's interfaces are left out.", "known_error": "It usually reads low, and it failed its check on films. For about 55 bulk oxide glasses at room temperature, it gave a median 0.8 of the measured value, and 0.65 to 1.1 for eight in ten. About a quarter of those were measured as diffusivities, which we multiplied by our own heat capacities. For 19 oxide and nitride films the median was 0.8 too, but that range was 0.5 to 1.6, and it predicted the changes between one laboratory's films no better than assuming none. In–Zn and In–Ga–Zn oxides read 0.45 to 0.75, and no oxide of Hf or Zr could be checked. Other temperatures are nearly unchecked, and the cold values can be much lower still, as Si₃N₄'s was at 100 K.", "at_300_k_w_per_m_k": 0.825, "along_x_y_and_z_at_300_k_w_per_m_k": [0.855, 0.803, 0.819], "by_temperature_w_per_m_k": {"100 K": 0.425, "150 K": 0.583, "200 K": 0.693, "250 K": 0.77, "300 K": 0.825, "400 K": 0.896, "500 K": 0.938, "600 K": 0.963}}, "dielectric_response": {"method": "Perturbation theory in r²SCAN+rVV10 by our DFT code, on a shifted 2×2×2 mesh, with the ions' part from the harmonic modes at Γ. One soft mode can dominate that part in a cell.", "known_error": "These weren't themselves checked against measurements. In 356 oxide cells both constants were a median 2% above those of a method in VASP, whose static constant erred by about 25% against measured oxides. That one was 1.6 to 1.8 times too high for five of nine films with much La or Zr, and only 0.4 to 0.6 of the four highest measured constants, those of Nb₂O₅, SrTa₂O₆, LaLuO₃ and a bismuth borate.", "electronic_dielectric_constant": 3.79, "static_dielectric_constant": 16.3, "mean_born_charges_e": {"O": -2.28, "Si": 3.47, "Sr": 2.63, "Zr": 4.94}}, "run_times": ["r²SCAN+rVV10 relaxation, perturbation theory with a field and Allen–Feldman sums in our DFT code (100 atoms): 512 s on 16 vCPUs (AMD EPYC)."]}